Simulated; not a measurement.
{"formula": "HfRh", "space_group": "Pm-3m", "property": "sound speeds, the Debye temperature, and rough estimates of the thermal conductivity", "method": {"name": "Christoffel's equation for sound, starting from the crystal as relaxed in r²SCAN", "program": "dft", "run_in": "r²SCAN", "by_quantity": ["Debye temperature, longitudinal speed of sound, transverse speed of sound: r²SCAN, from the elastic constants"], "in_general": "The elastic constants, from strained cells in the ground state's own method, give the speeds and the Debye temperature. Cahill's model gives the conductivity of a glass, and Slack's formula a rough one for the crystal, with no scattering calculated and the anharmonicity guessed from Poisson's ratio. In our test on 51 measured crystals, with r²SCAN's elastic constants, Slack's was typically off by a factor of 2.6, either way. The ground state's own program gives the stresses. Our own scripts fit the elastic constants to them, and apply the published formulas."}, "values": {"longitudinal_sound_speed_of_a_polycrystal_in_km/s": 4.0, "shear_sound_speed_of_a_polycrystal_in_km/s": 1.22, "Debye_mean_of_the_sound_speeds_in_km/s": 1.2, "highest_sound_speed_in_any_direction_in_km/s": 4.42, "lowest_sound_speed_in_any_direction_in_km/s": 0.42, "acoustic_impedance_of_a_polycrystal_in_MRayl": 54.2, "Debye_temperature_from_the_elastic_constants_in_K": 139, "least_lattice_thermal_conductivity_at_300_K_by_Cahill's_model_in_W/(m_K)": 0.5, "lattice_thermal_conductivity_at_300_K_by_Slack's_formula_in_W/(m_K)": null}, "structure": {"cell": {"a": 3.254}, "sites": [["Hf", "1a", 0, 0, 0], ["Rh", "1b", 0.5, 0.5, 0.5]], "relaxed_in": "r²SCAN", "starting_structure": "a measured one from the Crystallography Open Database"}, "notes_on_the_results": {"notes": ["Sound, from the elastic constants by the DFT code's r²SCAN: in a polycrystal 4.00 km/s lengthwise and 1.22 in shear, from a bulk modulus of 190 GPa, a shear modulus of 20.2 GPa and a density of 13.56 g/cm³. Its acoustic impedance is 54.2 MRayl.", "The three waves' speeds in km/s are 3.77, 2.03 and 2.03 along a. Over all directions they range from 0.42 to 4.42.", "Debye temperature: 139 K, from a mean speed of 1.20 km/s, which is over the single crystal's directions and weights the slowest waves most.", "Cahill's model gives 0.50 W/(m K) at 300 K for the conductivity that its lattice would have as a glass, which is roughly the least that it could have.", "In r²SCAN it is a metal, whose electrons carry and scatter heat, so Slack's estimate is left out."]}, "run_times": {"this_calculation": ["r²SCAN relaxation in a fixed cell for the elastic constants, 2 runs (2 atoms, 25×25×25 k-mesh, 1 step): 24 to 26 s each on 16 vCPUs."]}}